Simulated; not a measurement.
{"material": "amorphous TiO₂", "defect": "W in place of Ti", "method": "These results are calculated by density functional theory, in the hybrid HSE06 unless a key names another functional. The film is modelled by 6 periodic cells, with no surface, which were chosen from 8 for a low energy and a wide gap. First the learned potential PET-MAD-S 1.6 quenched them from the melt at about 50 K/ps, with springs to keep hot anions from pairing. r²SCAN then aged each by keeping whichever of over 100 local disturbances lowered it, and r²SCAN+rVV10 relaxed it to zero stress. Plain r²SCAN then relaxed its atoms once more. Each site is a random Ti atom of a cell. The film only relaxes about the defect, and isn't melted or annealed with it, so an impurity that was there during growth may be bonded otherwise. Our plane-wave PAW DFT code relaxed each charge at fixed volume and spin, first in r²SCAN (500 eV) from distorted starts and from the neighbouring charges' structures, and then in HSE06 (450 eV) from the best of those, at Γ. Spin–orbit coupling and zero-point motion are left out. Charged cells have Kumagai and Oba's correction, and vertical levels that of Gake et al., both in our own code, with the film's dielectric constants from perturbation theory in r²SCAN, at Γ in one to three of its cells.", "known_error": "In our tests, mostly on vacancies, H and main-group guests in oxides and nitrides, a site's thermodynamic level in HSE06 moved by 0.05 eV in VASP at the same structures (root mean square), by 0.2 in a cell four times as large, and by 0.2 with 60% more starts, which moved a mean of six sites by 0.1. Most hardly moved, and a few by 1 eV or more. Those starts moved HSE06's vertical levels by 0.4 eV, and formation energies in both HSE06 and r²SCAN by 0.2, apart from two sites in Si₃N₄. Where we compared them, HSE06's gaps of such cells lay from about 1.5 eV under measured ones (SiO₂ and AlN) to about 1 over (Nb₂O₅), so whether a level near an edge is in a real film's gap isn't settled.", "check_against_measurements": "In HSE06, eleven vertical levels in amorphous oxides were 0.9 eV from measured absorption, photoemission and detrapping energies (root mean square), which misses our bar of 0.6, though an absorption also has the attraction that these leave out. The error in a change was 1.2 eV, against 2.1 for predicting none. HSE06's thermodynamic levels in two silicate glasses failed against redox potentials in melts: under 80% of pairs were in order, and changes were worse than predicting none. A melt compensates each charge and these cells don't, and the errors follow the defect's charge, by about 1 eV for each unit.", "definitions": "A level is the Fermi level at which two relaxed charges are equal in energy, whatever barrier lies between them. A vertical level keeps the atoms of its first charge, and has no attraction between electron and hole. Each method's edges are its own highest filled and lowest empty levels of the same cell with nothing added. They can be tail states, and they and the film's own traps can lie on the miscoordinated atoms that a fast quench leaves. U is the level at which a charge gains an electron less that at which it loses one. It is given only at sites where every carrier is on or beside the defect, and the spin on the W changes in both steps with no bond between anions made or broken, so its mean needn't be the difference of the mean levels. A carrier counts as spread if under about half of it lies in a sphere of 15 atoms' volume. So small a cell can't hold a shallow, hydrogen-like state. A state with no unpaired electron is spin-restricted. Each method has its own state of each charge, which is the lowest that it found, except that one with a spread carrier has to be 0.7 eV lower to count, and one with a carrier trapped elsewhere 0.5 eV. Charges that weren't tried can be lower, as the film itself can trap further carriers. A bond is any contact within 0.45 Å of the covalent radii's sum that no third atom bridges at over 80°. Formation energies have the Fermi level at the method's own valence edge, and exchange atoms with bcc W and ω-Ti. They leave out what the glass itself gained, where undoing the defect shows a gain. If the W held all the change, its formal valence would be the charge plus 4. An atom's spin or share is that in its Voronoi cell.", "charges_tried": ["+2", "+1", "0", "−1"], "site": "3 of 6", "place_angstrom": [5.48, 0.38, 0.22], "bonds_of_the_Ti_that_was_there_in_r2scan": "O at 1.79, O at 1.88, O at 1.90, O at 1.99, O at 2.00, O at 2.52 Å", "the_host_cells_atoms_by_number_of_bonds_in_r2scan": {"O": {"2": 15, "3": 51, "4": 6}, "Ti": {"5": 11, "6": 23, "7": 2}}, "structure_before_relaxing_made_from_the_r2scan_host": {"lattice_angstrom": [[10.487, 0.106, 0.014], [0.114, 10.981, 0.241], [0.017, 0.239, 10.713]], "positions_angstrom": {"O1": [6.76, 10.45, 10.22], "O2": [5.53, 4.83, 2.28], "O3": [4.77, 5.55, 10.15], "O4": [4.25, 8.07, 8.54], "O5": [6.57, 1.28, 1.33], "O6": [2.35, 3.66, 6.35], "O7": [2.44, 10.53, 4.53], "O8": [7.01, 5.62, 9.1], "O9": [0.89, 9.74, 0.11], "O10": [2.96, 9.18, 2.09], "O11": [5.14, 6.14, 7.32], "O12": [2.54, 11.28, 7.85], "O13": [1.26, 11.02, 2.43], "O14": [10.51, 5.24, 1.99], "O15": [5.25, 8.4, 5.93], "O16": [8.03, 5.24, 6.68], "O17": [10.33, 3.77, 10.89], "O18": [1.51, 1.32, -0.18], "O19": [10.34, 4.93, 7.31], "O20": [3.52, 6.74, 1.22], "O21": [10.3, 7.32, 6.8], "O22": [0.78, 2.41, 7.95], "O23": [7.03, 9.34, 4.1], "O24": [3.74, 6.77, 4.85], "O25": [6.07, 3.58, 7.82], "O26": [4.7, 3.18, 0.64], "O27": [0.74, 2.7, 3.22], "O28": [9.84, 6.08, 9.46], "O29": [2.83, 9.12, 6.83], "O30": [0.33, 7.08, 0.6], "O31": [8.21, 10.33, 1.95], "O32": [8.21, 3.77, 2.57], "O33": [4.35, 1.87, 6.59], "O34": [9.52, 1.55, 1.7], "O35": [2.28, 6.34, 6.64], "O36": [9.49, 0.78, 10.05], "O37": [1.32, 7.17, 3.48], "O38": [3.7, 0.89, 0.93], "O39": [1.83, 5.41, 9.43], "O40": [3.73, 10.24, 10.18], "O41": [3.15, 4.97, 3.31], "O42": [10.23, 10.97, 6.58], "O43": [1.46, 1.49, 5.5], "O44": [0.58, 9.13, 5.17], "O45": [6.75, 1.93, 5.93], "O46": [3.51, 2.12, 3.72], "O47": [2.32, 4.02, 0.86], "O48": [6.95, 8.31, 8.52], "O49": [8.75, 9.08, 10.48], "O50": [0.47, 4.95, 4.96], "O51": [6.54, 6.06, 4.81], "O52": [5.69, 9.83, 1.75], "O53": [7.14, 3.56, 0.11], "O54": [5.52, 7.39, 3.0], "O55": [8.14, 7.61, 2.1], "O56": [1.34, 7.93, 8.83], "O57": [5.59, 1.83, 9.49], "O58": [9.43, 2.62, 5.8], "O59": [5.1, 4.12, 5.14], "O60": [5.49, 11.17, 4.68], "O61": [5.88, 7.73, 0.26], "O62": [5.42, 10.62, 7.65], "O63": [3.34, 3.02, 9.01], "O64": [6.24, 2.22, 3.41], "O65": [7.73, 0.83, 7.91], "O66": [9.6, 9.26, 8.29], "O67": [8.37, 7.79, 5.57], "O68": [8.86, 3.25, 8.81], "O69": [8.22, 0.63, 4.18], "O70": [10.38, 9.05, 2.5], "O71": [9.11, 6.4, 3.88], "O72": [7.87, 10.01, 6.6], "Ti73": [10.1, 7.09, 2.41], "Ti74": [6.88, 0.27, 3.06], "Ti75": [0.61, 5.41, 10.81], "Ti76": [2.98, 2.71, 10.76], "Ti77": [8.49, 1.1, 5.98], "Ti78": [4.95, 5.67, 3.89], "Ti79": [7.42, 7.51, 3.91], "Ti80": [9.43, 6.11, 5.74], "Ti81": [3.8, 7.49, 6.71], "Ti82": [4.58, 8.16, 1.65], "Ti83": [1.9, 1.37, 3.67], "Ti84": [1.07, 6.27, 8.04], "Ti85": [3.83, 9.94, 8.34], "Ti86": [7.85, 9.9, 8.75], "Ti87": [0.51, 3.39, 6.18], "Ti88": [2.47, 10.56, 0.81], "Ti89": [1.44, 9.22, 3.44], "Ti90": [6.04, 1.59, 7.64], "Ti91": [1.59, 10.61, 6.23], "Ti92": [5.01, 2.14, 4.78], "Ti93": [0.11, 8.61, 9.93], "Ti94": [6.15, 4.94, 6.49], "Ti95": [5.8, 7.1, 9.22], "Ti96": [2.7, 2.28, 7.46], "Ti97": [3.92, 4.97, 1.14], "Ti98": [9.79, -0.08, 1.13], "Ti99": [6.17, 9.84, 5.77], "Ti100": [9.58, 9.05, 6.4], "Ti101": [9.91, 3.35, 2.09], "Ti102": [5.78, 3.96, 9.72], "Ti103": [6.61, 3.27, 1.87], "Ti104": [2.11, 5.84, 4.5], "Ti105": [8.69, 4.97, 8.52], "Ti106": [7.34, 8.94, 0.95], "Ti107": [10.29, 2.3, 9.58], "W108": [5.48, 0.38, 0.22]}}, "gap_in_hse06_ev": 4.27, "gap_in_r2scan_ev": 3.01, "levels": [{"charges": "+2/+1", "above_valence_edge_in_hse06_ev": 3.39, "below_conduction_edge_in_hse06_ev": 0.88, "above_valence_edge_in_r2scan_ev": 2.68}, {"charges": "+1/0", "above_valence_edge_in_hse06_ev": 3.99, "below_conduction_edge_in_hse06_ev": 0.28, "above_valence_edge_in_r2scan_ev": 3.07}, {"charges": "0/−1", "above_valence_edge_in_hse06_ev": 3.25, "below_conduction_edge_in_hse06_ev": 1.02, "above_valence_edge_in_r2scan_ev": 2.65, "notes_on_hse06": ["Here a carrier lies mainly on the film's atoms beyond the defect's first neighbours at charge −1, in a trap that the film has anyway or that the defect made."]}, {"charges": "+1/−1", "above_valence_edge_in_hse06_ev": 3.62, "below_conduction_edge_in_hse06_ev": 0.65, "above_valence_edge_in_r2scan_ev": 2.86, "notes_on_hse06": ["Here a carrier lies mainly on the film's atoms beyond the defect's first neighbours at charge −1, in a trap that the film has anyway or that the defect made."]}], "vertical_levels": [{"from_charge": "+2", "to_charge": "+1", "above_valence_edge_in_hse06_ev": 4.11, "below_conduction_edge_in_hse06_ev": 0.16}, {"from_charge": "+1", "to_charge": "+2", "above_valence_edge_in_hse06_ev": 2.43, "below_conduction_edge_in_hse06_ev": 1.84}, {"from_charge": "0", "to_charge": "+1", "above_valence_edge_in_hse06_ev": 3.1, "below_conduction_edge_in_hse06_ev": 1.17}], "u_by_charge_in_hse06_ev": {"+1": 0.61}, "states_in_hse06": [{"charge": "+2", "unpaired_electrons": 0, "lowest_of_the_charges_tried_at_fermi_levels": "below 3.39 eV", "formation_energy_in_r2scan_ev": -1.05, "correction_included_in_hse06_ev": 0.37, "bonds_of_the_added_W": "O at 1.77, O at 1.82, O at 1.87, O at 1.93, O at 1.95, O at 2.26 Å", "unpaired_electrons_tried_in_either_method": [0], "starts": {"HSE06": 1, "r²SCAN": 6}, "largest_force_ev_per_angstrom": 0.035, "relaxed_positions_of_atoms_that_moved_over_0.15_angstrom": {"O34": [9.44, 1.53, 1.84], "O40": [3.84, 10.36, 10.18], "O57": [5.49, 1.69, 9.49]}}, {"charge": "+1", "unpaired_electrons": 1, "carriers": "on or beside the defect", "lowest_of_the_charges_tried_at_fermi_levels": "above 3.39 eV and below 3.62 eV", "formation_energy_in_r2scan_ev": 1.63, "correction_included_in_hse06_ev": 0.14, "bonds_of_the_added_W": "O at 1.85, O at 1.85, O at 1.93, O at 1.96, O at 2.01, O at 2.28 Å", "atoms_with_most_spin": [{"atom": "W108", "spin": 0.65}], "unpaired_electrons_tried_in_either_method": [1], "starts": {"HSE06": 1, "r²SCAN": 8}, "largest_force_ev_per_angstrom": 0.04, "relaxed_positions_of_atoms_that_moved_over_0.15_angstrom": {"O40": [3.81, 10.38, 10.16]}}, {"charge": "0", "unpaired_electrons": 0, "carriers": "on or beside the defect", "formation_energy_in_r2scan_ev": 4.7, "bonds_of_the_added_W": "O at 1.80, O at 1.93, O at 1.96, O at 2.04, O at 2.06, O at 2.21 Å", "other_minima": [{"uncorrected_energy_over_this_in_hse06_ev": -0.5, "unpaired_electrons": 2, "carriers": "some trapped elsewhere in the film"}], "unpaired_electrons_tried_in_either_method": [0, 2], "starts": {"HSE06": 2, "r²SCAN": 11}, "largest_force_ev_per_angstrom": 0.041, "relaxed_positions_of_atoms_that_moved_over_0.15_angstrom": {"O5": [6.4, 1.27, 1.3], "O38": [3.57, 0.83, 1.22], "O40": [3.8, 10.49, 10.16], "O52": [5.54, 9.78, 1.67], "O57": [5.72, 1.88, 9.43], "Ti76": [3.11, 2.54, 10.78], "W108": [5.29, 0.4, 0.18]}}, {"charge": "−1", "unpaired_electrons": 1, "carriers": "some trapped elsewhere in the film", "lowest_of_the_charges_tried_at_fermi_levels": "above 3.62 eV", "formation_energy_in_r2scan_ev": 7.35, "correction_included_in_hse06_ev": -0.07, "bonds_of_the_added_W": "O at 1.84, O at 1.85, O at 1.92, O at 1.95, O at 2.01, O at 2.26 Å", "atoms_with_most_spin": [{"atom": "Ti94", "spin": 0.77, "from_the_added_atom_angstrom": 6.4, "bonds": "O at 1.87, O at 1.96, O at 1.97, O at 2.03, O at 2.05 Å"}, {"atom": "W108", "spin": 0.64}, {"atom": "Ti87", "spin": -0.54, "from_the_added_atom_angstrom": 7.3, "bonds": "O at 1.83, O at 1.97, O at 1.99, O at 2.05, O at 2.09, O at 2.21 Å"}, {"atom": "Ti96", "spin": -0.24, "from_the_added_atom_angstrom": 4.8, "bonds": "O at 1.86, O at 1.92, O at 1.95, O at 1.96, O at 1.98, O at 2.23 Å"}], "trapped_pairs": [{"what": "a pair of electrons", "mainly_on": [{"atom": "Ti87", "share": 0.45, "from_the_added_atom_angstrom": 7.3, "bonds": "O at 1.83, O at 1.97, O at 1.99, O at 2.05, O at 2.09, O at 2.21 Å"}, {"atom": "Ti96", "share": 0.2, "from_the_added_atom_angstrom": 4.8, "bonds": "O at 1.86, O at 1.92, O at 1.95, O at 1.96, O at 1.98, O at 2.23 Å"}]}], "other_minima": [{"uncorrected_energy_over_this_in_hse06_ev": 0.04, "unpaired_electrons": 3}, {"uncorrected_energy_over_this_in_hse06_ev": 0.05, "unpaired_electrons": 1}], "unpaired_electrons_tried_in_either_method": [1, 3], "starts": {"HSE06": 4, "r²SCAN": 12}, "largest_force_ev_per_angstrom": 0.023, "relaxed_positions_of_atoms_that_moved_over_0.15_angstrom": {"O6": [2.47, 3.79, 6.04], "O24": [3.81, 6.49, 5.06], "O35": [2.27, 6.34, 6.79], "O59": [5.26, 4.05, 5.04], "O63": [3.24, 3.04, 8.88], "Ti73": [10.34, 7.06, 2.52], "Ti96": [2.63, 2.27, 7.3], "Ti104": [2.34, 5.25, 4.92], "W108": [5.35, 0.28, 0.18]}}]}